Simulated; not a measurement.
{"formula": "FeTa4S8", "space_group": "P6_3/mmc", "property": "magnetic ordering temperature, exchange couplings and magnons", "method": {"name": "r²SCAN linear response, with a classical Monte Carlo", "program": "The DFT code and UppASD 6.0.2"}, "notes": ["The spins are turned slightly, with all the electrons free to relax, and the energy is mapped on E = −Σ J e·e over pairs of unit vectors, so a positive J favours parallel spins.", "The Curie–Weiss temperature is much rougher than an ordering temperature, and can have the wrong sign where couplings compete.", "A coupling's neighbours are the number of such pairs that an atom of its first site has, on average.", "The values leave out spin–orbit coupling.", "The remaining notes are on the crystal's structure and ground state.", "Without a U, r²SCAN can turn an insulating sulfide or selenide with moments into a metal, as r²SCAN did GaV₄S₈ in our tests, though most such metals had no gap in HSE06 either.", "r²SCAN can give a metal moments that are too large, or that the real one lacks, and can choose the wrong order."], "caution": "Some of these results are doubtful; see the notes after them.", "values": {"curie_temperature_K": 154, "mean_field_temperature_K": 185, "curie_weiss_temperature_K": 185, "model_keeps_the_order": true, "magnon_bandwidth_meV": 45, "mean_spins_with_what_they_induce_μB": {"Fe": 3.28}, "chief_couplings": [{"pair": "Fe–Fe", "distance_Å": 6.15, "neighbours": 2, "J_meV": 7.86}, {"pair": "Fe–Fe", "distance_Å": 6.66, "neighbours": 4, "J_meV": 3.73}, {"pair": "Fe–Fe", "distance_Å": 6.66, "neighbours": 2, "J_meV": 2.73}, {"pair": "Fe–Fe", "distance_Å": 9.06, "neighbours": 8, "J_meV": 0.56}, {"pair": "Fe–Fe", "distance_Å": 9.06, "neighbours": 4, "J_meV": -0.26}, {"pair": "Fe–Fe", "distance_Å": 11.54, "neighbours": 4, "J_meV": 0.87}, {"pair": "Fe–Fe", "distance_Å": 11.54, "neighbours": 2, "J_meV": 0.63}, {"pair": "Fe–Fe", "distance_Å": 13.07, "neighbours": 8, "J_meV": -0.19}, {"pair": "Fe–Fe", "distance_Å": 13.07, "neighbours": 4, "J_meV": -0.03}, {"pair": "Fe–Fe", "distance_Å": 13.98, "neighbours": 8, "J_meV": 0.27}, {"pair": "Fe–Fe", "distance_Å": 13.98, "neighbours": 4, "J_meV": 0.17}]}, "structure": {"cell": {"a": 6.66, "c": 12.291}, "sites": [["Fe", "2a", 0, 0, 0], ["Ta", "2b", 0, 0, 0.25], ["Ta", "6h", 0.4936, 0.9872, 0.25], ["S", "4f", "1/3", "2/3", 0.1201], ["S", "12k", 0.1675, 0.335, 0.6239]], "relaxed_in": "r²SCAN", "starting_structure": "a calculated one from the Materials Project"}, "ground_state": {"method": "r²SCAN", "program": "dft", "energy_above_hull_meV_per_atom": 0, "magnetic_order": "ferromagnetic"}, "notes_on_the_results": {"notes": ["In this calculation it is a metal.", "All of one atom's couplings add up to: Fe +47.9 meV. The model fades them out between 12 and 24 Å, and each sum is of the faded ones, though the chief couplings are given whole.", "In the model this order is stable against every small turn, so no spiral, canting or other order lies lower.", "The magnons are from linear spin-wave theory without anisotropy, and the stiffness D of ħω = Dq² is 322 meV Å², the geometric mean of three principal values that run from 290 to 370. That is an exchange stiffness A of 1.8 pJ/m. But the long waves depend too much on distant couplings for that to be given as a value. The higher magnons would be broadened by the electrons' spin flips.", "The response is on a k-mesh of 180 points, with a smearing of 0.1 eV.", "A metal's distant couplings converge slowly. In our test on 142 metals of up to 16 atoms, by the force theorem, a k-mesh 1.5 times as fine, with the couplings faded out by 36 Å, changed the mean-field temperature by a median 1%. It changed those stiffnesses and magnon speeds that we would give as values by a median 3%, and one in ten by over 14%, and it reversed the order's stability against small turns in 9 of the metals.", "The remaining notes are on the crystal's structure and ground state.", "A distortion to a lower symmetry shifts atoms by up to 0.03 Å, which is averaged out in the structure that is given."]}, "run_times": {"this_property": ["r²SCAN single point (26 atoms, 32 k-points, spin-polarised, light settings): 29 s on 4 vCPUs (AMD EPYC).", "r²SCAN single point with exchange couplings (26 atoms, 180 k-points, spin-polarised): 12 min on 16 vCPUs (Intel Xeon).", "UppASD, classical Heisenberg Monte Carlo temperature scan with the model's ground state and spin waves (2 spins and 240 couplings per cell, supercells of some thousands of spins): 2.5 min on 2 vCPUs (Intel Xeon).", "Together these used 3.3 vCPU-hours."]}}